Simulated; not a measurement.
{"formula": "TiF4", "space_group": "C2/c", "property": "refractive index and optical absorption", "method": {"name": "r²SCAN+rVV10 by independent particles, moved to HSE06's gap, without excitons, local fields, phonons or spin–orbit coupling", "program": "dft", "known_error": "In our tests on 54 crystals with direct gaps over 1.2 eV, it missed the refractive index measured below the gap by 3% on average, while Abbe numbers were about a quarter too high, and absorption near the edge was often only half the measured."}, "notes": ["Local fields would lower the index and the absorption most for light polarised perpendicular to its chains.", "The onsets share the error of HSE06's gap. We have no test on such crystals, and in our tests on other compounds of early transition metals HSE06 was usually wider than the measured gap, mostly an edge of absorption, by 0.4 to 1.0 eV.", "Coordinates of k are in the reciprocal axes of the conventional cell.", "The remaining notes are on the crystal's structure and ground state.", "The gap of a halide in r²SCAN+rVV10 is typically 25 to 35% too narrow, by our tests."], "caution": "The crystal's structure or ground state is in some doubt; see the notes after the results.", "structure": {"cell": {"a": 9.143, "b": 5.706, "c": 4.884, "beta": 90.27}, "sites": [["Ti", "4e", 0, 0.1808, 0.25], ["F", "8f", 0.1083, 0.1017, 0.5669], ["F", "8f", 0.1248, 0.3734, 0.1039]], "relaxed_in": "r²SCAN+rVV10", "starting_structure": "a calculated one from the Open Quantum Materials Database"}, "values": {"refractive_index_at_long_wavelengths": 1.61, "electronic_permittivity": 2.6, "refractive_index_at_589_nm": 1.63, "refractive_index_at_589_nm_by_polarisation": {"at 43° from c": 1.6, "along b": 1.62, "at 43° from a": 1.68}, "birefringence_at_long_wavelengths": 0.075, "birefringence_at_589_nm": 0.079, "abbe_number": 48, "onset_of_direct_absorption_at_1_per_μm_eV": 7.3, "onset_above_band_gap_eV": 0.05, "onset_of_direct_absorption_at_10_per_μm_eV": 7.4, "direct_absorption_at_589_nm_per_μm": 0, "efficiency_of_an_ideal_solar_cell_0.5_μm_thick_by_direct_absorption_percent": 0.0}, "ground_state": {"method": "r²SCAN+rVV10", "program": "dft", "energy_above_hull_meV_per_atom": 28, "magnetic_order": "none"}, "notes_on_the_results": {"notes": ["Every transition is moved up by 1.64 eV, which makes the least direct gap 7.30 eV, as in HSE06. The band gap in HSE06 is 7.25 eV, and without phonons nothing is absorbed between the two.", "The transition across r²SCAN+rVV10's least direct gap, at a point near k = (0.17, 0, 0.19), is weak: its Kane energy 2|p|²/m is 0.14 eV, as a mean over polarisations. The first transition at that point whose mean Kane energy is 1 eV or more lies 0.65 eV higher.", "Some polarisation reaches 1 per μm at 7.30 eV, and at 7.39 eV all of them do, a spread of 0.09 eV. The first polarisation lies at 8° from a and the last nearly perpendicular to the ab plane, 90° apart.", "Up to 14 eV, the mean ε₂, smoothed by 0.1 eV, has peaks of 5.0 at 7.9 eV and 5.3 at 10.5 eV.", "The remaining notes are on the crystal's structure and ground state.", "The crystal lies 28 meV per atom above another structure of this formula, one from our own calculations in space group P-42_1m.", "Another structure of this formula, one from the Materials Project in space group Pnma, lies 19 meV per atom below the crystal."]}, "run_times": {"this_property": ["HSE06 single point with band energies (10 atoms, 50 k-points, bands at 7 k-points): 17 s on 16 vCPUs (Intel Xeon).", "r²SCAN+rVV10 single point with independent-particle optics (10 atoms, 120 k-points, 60-point k-mesh for the optics, 81 bands, k·p interpolation between the k-points): 20 s on 4 vCPUs (Intel Xeon).", "r²SCAN+rVV10 single point with independent-particle optics (10 atoms, 120 k-points, 1 k-point for the optics, 31 empty bands): 11 s on 4 vCPUs (Intel Xeon).", "Together these used 6.6 vCPU-minutes."]}}